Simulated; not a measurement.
{"formula": "Pu3Br3Cl4", "space_group": "I-43d", "property": "relaxed structure and formation energy", "method": {"name": "r²SCAN+U (U = 1 eV on Pu)", "program": "dft", "known_error": "On 18 oxides and halides of Np and Pu in our tests, each left out of the fit of its elements' energies, it missed measured formation enthalpies by 0.04 eV per atom on average, but, partly against estimated enthalpies, it put some halides 0.05 to 0.27 too low."}, "notes": ["A learned potential took the relaxation's first steps, and DFT finished it. No distortion of lower symmetry was looked for, except any that an order of spins or orbitals brings, so the crystal may be unstable against one.", "The values with spin–orbit coupling rest on a further run, with no atom moved and the spins started along c. All the others leave it out.", "The hull is built from a list of measured and predicted phases of these elements, in the same method. Most of those were relaxed by a learned potential and then loosely by DFT, which in a few left the potential's cell as it was.", "The energies of the metals with a U, and of O₂, F₂ and Cl₂, each have a shift that is fitted to measured formation enthalpies.", "The density takes Pu's mass number as 244.", "The states at the Fermi level are averaged over about 0.1 eV.", "The formation energy is relative to Pu's fitted energy, solid Br₂ and Cl₂'s fitted energy.", "Our list of phases has no other structure of this formula, so none was compared.", "In our tests, r²SCAN+U put plutonium's dihalides, Pu₂Cl₅ and Pu₂Br₅ 40 to 110 meV per atom below mixtures of the metal and the trihalide. That is doubtful, since a study of the phase diagram of Pu and PuCl₃ found no lower chloride (Los Alamos report LADC-5728).", "The moments on plutonium are the spins alone, without the orbital moment, which opposes the spin and is usually as large or larger. The real moments on plutonium, and their order, may be quite different, and in many such metals they vanish. With five 5f electrons plutonium's real moment is about 1 μB at most, and with six it is zero, so a larger spin here doesn't mean a larger real moment.", "Plutonium has no stable isotope, so this crystal is radioactive.", "The formation energy isn't corrected for spin–orbit coupling.", "r²SCAN+U can choose the wrong magnetic order, or give one to a crystal that really has none."], "caution": "Some of these results are doubtful; see the notes after them.", "values": {"formation_energy_eV_per_atom": -2.252, "energy_above_hull_meV_per_atom": 0, "band_gap_eV": 0.0, "states_at_fermi_level_per_eV_per_atom": 1.21, "unenhanced_sommerfeld_coefficient_mJ_per_K2_per_mol_of_atoms": 2.86, "density_g_per_cm3": 6.56, "volume_Å3_per_atom": 28.2, "magnetic_order": "ferromagnetic", "kind_of_order_is_decided_in_this_method": true, "net_moment_μB_per_formula_unit": 17.0, "band_gap_with_spin_orbit_eV": 0.0, "states_at_fermi_level_with_spin_orbit_per_eV_per_atom": 1.28, "dimensions_of_bonding": 3, "is_polar": false, "nearest_neighbours_Å": {"Pu–Cl": 2.9, "Pu–Br": 3.19}, "neighbours": {"Pu": "4 Cl at 2.90 Å and 4 Br at 3.19 Å [PuCl₄Br₄ triangular dodecahedron]", "Br": "4 Pu at 3.19 Å", "Cl": "3 Pu at 2.90 Å"}, "lowest_mixture_of_other_formulas": [{"formula": "Pu2Cl5", "space_group": "C2/c", "share_of_atoms": 0.56, "formation_energy_eV_per_atom": -2.451, "structure_is_from": "OQMD"}, {"formula": "PuBr2", "space_group": "P-3m1", "share_of_atoms": 0.24, "formation_energy_eV_per_atom": -1.874, "structure_is_from": "Alexandria"}, {"formula": "Pu3Br7", "space_group": "P6_3mc", "share_of_atoms": 0.2, "formation_energy_eV_per_atom": -1.959, "structure_is_from": "Alexandria"}], "energy_above_that_mixture_meV_per_atom": -38}, "structure": {"cell": {"a": 10.41}, "sites": [["Pu", "12a", 0.375, 0, 0.25], ["Br", "12b", 0.875, 0, 0.25], ["Cl", "16c", 0.1696, 0.1696, 0.1696]], "relaxed_in": "r²SCAN+U (U = 1 eV on Pu)", "before_relaxation": {"source": "a calculated one from the Alexandria database", "space_group": "I-43d", "cell": {"a": 10.369}, "sites": [["Pu", "12a", 0.375, 0, 0.25], ["Br", "12b", 0.875, 0, 0.25], ["Cl", "16c", 0.1707, 0.1707, 0.1707]]}}, "notes_on_the_results": {"notes": ["Through its 4 Br and 4 Cl, Pu shares edges with 8 Pu, and corners with 4 Pu.", "The relaxed crystal is itself among the listed phases, one from Alexandria.", "An order of the f orbitals strains the crystal by up to 0.2% and shifts atoms by up to 0.02 Å, which is averaged out in the structure that is given.", "Occupations of the f shells' natural orbitals, out of 1 for each spin, with U = 1 eV on Pu: Pu, majority 1.00 × 3, 0.99 × 2, 0.67, 0.04 and minority 0.03, 0.01 × 6. These 5f orbitals are found without spin–orbit coupling, which would mix them, so the real states are combinations of them.", "The electrons with a U may settle in several states, and this is the lowest that a search found in this cell. The orbitals with a U have less symmetry than the starting structure, and the atoms were free to follow.", "The crystal comes out as a metal with its U, which suits insulators: a U favours moments, and an order of charges or orbitals that would open a gap can be missed."]}, "run_times": {"relaxation_and_ground_state": ["The learned potential PET-OMat, first guess at the structure, which DFT may not use (20 atoms): 9 s on 4 vCPUs (AMD EPYC).", "r²SCAN+U single point, 7 runs (20 atoms, spin-polarised): from 2.4 min (3×3×3 k-mesh, light settings) to 7.5 min (3×3×3 k-mesh) on 4 vCPUs (Intel Xeon), summing to 30 min.", "r²SCAN+U single point, 14 runs (spin-polarised, light settings): from 57 s (20 atoms, 32 k-points) to 5.3 min (40 atoms, 16 k-points) on 16 vCPUs (Intel Xeon), summing to 36 min.", "r²SCAN+U single point (40 atoms, 108 k-points, spin-polarised): 21 min on 32 vCPUs (Intel Xeon).", "r²SCAN+U search for the lowest filling of the orbitals, 3 runs (20 atoms, spin-polarised, light settings): from 92 s to 2.5 min (both of those: 4 k-points) on 4 vCPUs, summing to 5.9 min.", "r²SCAN+U relaxation, 4 runs (20 atoms, spin-polarised): from 5.7 min (80 k-points, 4 steps) to 10 min (5×5×5 k-mesh, 5 steps) on 16 vCPUs (Intel Xeon), summing to 31 min.", "r²SCAN+U relaxation (20 atoms, 6×6×6 k-mesh, spin-polarised, 3 steps): 71 min on 32 vCPUs (Intel Xeon).", "r²SCAN+U relaxation, with its SCF unconverged (20 atoms, 6×6×6 k-mesh, spin-polarised): 39 min on 16 vCPUs (Intel Xeon).", "r²SCAN+U single point with band energies, 2 runs (20 atoms, 6×6×6 k-mesh, spin-polarised): 5.1 min (bands at 3 k-points) and 6.0 min (bands at 66 k-points) on 16 vCPUs (Intel Xeon).", "r²SCAN+U single point with density of states (20 atoms, 32 k-points, 256-point k-mesh for the density of states, spin-polarised): 2.9 min on 16 vCPUs (Intel Xeon).", "r²SCAN+U+SOC single point with density of states (20 atoms, 32 k-points, 256-point k-mesh for the density of states): 16 min on 32 vCPUs (Intel Xeon).", "Together these used 92 vCPU-hours."]}}